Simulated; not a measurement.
{"formula": "Be2B", "space_group": "Fm-3m", "property": "the elastic constants, and the bulk, shear and Young's moduli", "method": {"name": "small strains, starting from the crystal as relaxed in revPBE+D3", "program": "our DFT code", "run_in": "revPBE+D3", "as_run": ["Our DFT code strained the relaxed crystal, in revPBE+D3."], "in_general": "The cell is strained slightly along each independent direction, its atoms are relaxed, and the elastic constants are read from the stresses, in the ground state's own method and magnetic order. The moduli are Hill's means for a dense polycrystal at 0 K. They say how a perfect crystal gives at first, and nothing of when it yields or breaks. Our DFT code, VASP or ABINIT gives the forces and stresses, and our own scripts fit the constants to them. Outside our DFT code they also relax the atoms, and they correct VASP's stress for its cutoff."}, "notes": ["Our DFT code strained the relaxed crystal, in revPBE+D3."], "structure": {"cell": {"a": 4.467}, "sites": [["Be", "8c", 0.25, 0.25, 0.25], ["B", "4a", 0, 0, 0]], "relaxed_in": "revPBE+D3", "starting_structure": "a measured one from the Crystallography Open Database"}, "values": {"bulk_modulus_in_GPa": 161, "shear_modulus_in_GPa": 123, "Young's_modulus_in_GPa": 295}, "notes_on_the_results": {"notes": ["Elastic constants in GPa (atoms relaxed under strains of about 2%): C₁₁ = 286, C₁₂ = 98.4, C₄₄ = 148.", "A polycrystal, by Hill's mean: bulk modulus 161 GPa, shear modulus 123 GPa, Young's modulus 295 GPa, Poisson's ratio 0.20."]}, "run_times": {"this_calculation": ["Our DFT code, revPBE+D3 relaxation in a fixed cell for the elastic constants, 2 runs (3 atoms, 23×23×23 k-mesh, 3 steps): 8 to 15 s each on 16 vCPUs (Intel Xeon)."]}}